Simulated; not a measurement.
{"title": "the first reaction of F₂ near the Si–Si back bond of (*Si)₂(*SiH)SiH, on Si(100)-(2×1), with one H on each dimer atom (doped with As)", "sort": "an etchant's first reaction at a bond", "process": "chemical etching, by neutral molecules or atoms in a vacuum, with no ions, light or solvent", "equation": "the surface + F₂(g) → F (on its neighbour Si41) + F (on its neighbour Si48), with the surface's Si36–Si48 and As37–Si41 parted", "notation": "A star marks an atom that is bound to the rest of the solid, a dot a dangling bond, and (g) one molecule or atom in the gas.", "surface": "Si(100)-(2×1), with one H on each dimer atom. As took the place of one Si atom below the surface, two bonds from the reacting atom. The cell is neutral.", "molecules": ["F₂, fluorine"], "method": {"slab": "The slab was cut from the bulk crystal, with 7 atomic layers and an H-capped back. The lowest 2 layers and their H are held. For this record DFT relaxed all but the 32 held atoms of the slab's 80 (Si₅₅AsH₂₄), in a periodic cell of 10.87 by 10.87 Å at 90° (1.18 nm²) that is 25 Å high. The cell's sides and the held atoms' places were set beforehand, with our DFT code, another plane-wave PAW code.", "dft": "Plane-wave PAW DFT in VASP 6.6.1, with a cutoff of 500 eV, a 2×2 mesh of k-points shifted from Γ by 0.5 and 0.5 of a step, Gaussian smearing of 0.01 eV and a dipole correction. Each gas is one molecule in a box, at the same cutoff. The PAW datasets are VASP's As_GW, F_GW_new, H_GW and Si, whose projectors are applied in real space on slabs. Structures were converged on r²SCAN+rVV10's own forces, to 0.03 eV/Å unless a doubt says otherwise, by our optimiser, in which a learned potential only chooses the next point. Each energy is then a single point from a fresh start, with its total moment held at a whole number. Where a closed shell on a slab had orbitals that polarise easily, or a narrow gap, a start with opposed moments was tried too, and a triplet if that won, if the gap was narrow or, in r²SCAN+rVV10, if one atom had filled and empty levels close together. A molecule with a small gap was tried at other total moments. Other methods began from r²SCAN+rVV10's moments, and on a slab kept an open shell's total. The lowest state is given, and that search can miss a lower one. The values in HSE06-D3(BJ), rev-vdW-DF2 and RPBE are such single points on r²SCAN+rVV10's structures, and not those methods' own minima or saddles. RPBE has no dispersion term, so can put a state that dispersion binds, as it does a large adsorbed molecule, far too high. Short launches in RPBE start each run, seed its spins, and print the charges of r²SCAN+rVV10's orbitals, which they then hold still. Their energies and forces, of which VASP can warn, aren't used. HSE06's exact exchange is on VASP's coarser grid (PRECFOCK = Fast), which by an estimate puts about 1% of such cases off by 0.02 to 0.05 eV, or over 10% of a small value.", "search": "Paths were searched with the potential PET-MAD (PET-MAD-S 1.6, learned from r²SCAN without spin), with D3(BJ) added. From 5 choices of reacting atoms it relaxed 80 poses with the bonds half made, tried to climb from 16 of them to saddles, and drove the bonds from 10 other starts, and found 10 paths, repeats included. The choices were of these sorts: end on; side on. One of the lowest paths was then tried in DFT. A lower path, or another reaction altogether, may exist. Any barrier between the gas and the path's start wasn't searched for in DFT. Beside those counts, a second search from 40 new starts, with another learned potential, offered DFT no further path. Paths that begin after some other reaction were refused.", "zero_point_terms": "They are harmonic, from the vibrations of 12 atoms at and around the reacting bonds, with all the others held. DFT's are from central differences of 0.03 Å, which soften the turning of an X–H, so that a free H₂'s or HF's reads up to about 200i cm⁻¹. "}, "known_errors": ["Where 17 saddles from the same search were set against experiments, mostly for small molecules on silicon and metals, r²SCAN+rVV10's energy from the gas was off by 0.38 eV on average (70% of their mean size), and too low in 16. Against seven measured activation energies of eliminations from silanes, halodisilanes and germanes in the gas, r²SCAN+rVV10 with zero-point terms was off by 0.18 eV on average (8%), and missed our mark on the changes between like reactions (0.28 eV off, or about 100% of their mean size). On those molecules ωB97M-V (7%) and CCSD(T) (5%) met our marks. The highest step of one atom's removal didn't predict the measured activation energies of eight whole etches of Si and SiO₂, and missed our mark. Three of those, all by halogens or their atoms, had a stage for which no path to a stable product was found, and the other five were off by 0.8 eV on average (about 80%). These checks, and any counts of repeated searches, are from calculations in our DFT code, another code. The quickest 26 of 28 steps that were searched afresh in both codes had the same sort of outcome, though in one a search found only a part of the path. Their r²SCAN+rVV10 barriers and other energies differed by a mean 0.018 eV (under 2%), and by at most 0.05 eV but for two reaction energies (0.13 and 0.28 eV), whose searches probably found different products. The other 2 weren't compared.", "In a random 44 steps with a whole barrier, a harder search from another seed moved that by a mean 0.04 eV (3%), and lowered no highest saddle by over 0.05 eV, but in two it found only a barrier 0.3 or 0.5 eV (5 or 48%) higher. Of eight with a partial or stray path, it lowered one by 1.05 eV (75% of those barriers' mean). Of 11 with no barrier, it gave a saddle in one. ", "Energies are electronic ones, extrapolated to no smearing, with no zero-point, thermal or entropy terms and no spin–orbit coupling. They hold for this slab and coverage, and the slab's size wasn't varied for this case.", "Only this bond was searched, so the etchant may react more easily at another. ", "One dopant atom in so small a slab is very heavy doping (about 2% of its Si atoms), with no depletion layer. Where its carrier leaves the band for the reacting site, the k-mesh is coarse: in our DFT code a finer one lowered two such barriers on B-doped Si by 0.09 eV (6%). "], "doubts": ["This is the flat monohydride, whereas a wafer that was last cleaned in HF is rougher and richer in H.", "Some of these results are doubtful; see the notes after them."], "reacting_bonds": {"mechanism_searched": "A search for the cleavage of just this bond found no path from the whole etchant and surface. So this one asked only for one F–F bond's parting beside it, and the equation tells what followed.", "how_the_search_began": "side on", "bonds_to_break": ["F81–F82"], "pairs_that_the_search_drew_together": ["Si49–F81", "Si48–F82"], "bonds_free_to_break_or_stay": ["Si49–Si48"]}, "outcome": "No barrier was found along this path. DFT followed it downhill to the reacted state. It starts 1.07 eV below the reactants apart, with the gas's nearest atom 2.4 Å from one of the surface's.", "values": [{"quantity": "barrier from the path's start to its end", "definition": "No saddle was found, in r²SCAN+rVV10. The other methods didn't test that.", "eV": {"r²SCAN+rVV10": 0.0}}, {"quantity": "reaction energy", "definition": "The energy of the path's end less that of the reactants apart. It's negative where the step releases energy. The product is the minimum in which this path ends, and may not be the lowest.", "eV": {"r²SCAN+rVV10": -7.09, "HSE06-D3(BJ)": -6.87, "rev-vdW-DF2": -6.79, "RPBE": -6.26}, "agreement": "The slab's 3 methods with dispersion agree on the sign, and span 0.30 eV, or 4% of r²SCAN+rVV10's value. RPBE, without dispersion, has the same sign as r²SCAN+rVV10.", "zero_point_term_to_add_eV": {"r²SCAN+rVV10": 0.04}}], "notes": ["HSE06-D3(BJ)'s values, and any that build on them, are less sure for the surface before the step, where r²SCAN+rVV10's gap is under 0.3 eV, since exact exchange on so few k-points can open a false gap."], "states": {"about": "All of these are r²SCAN+rVV10's, unless a key names another method. An atom's number is its place in the cell, and a bonded neighbour is any atom within about 1.3 times the sum of the covalent radii, which at a saddle can be a mere contact. Energies count from the surface before the step, with any arriving gas far away. Stiff vibrations are the harmonic ones above 1300 cm⁻¹, of the atoms around the reacting bonds alone. An atom's moment is that within its Voronoi cell. A slab's gap and edges are those of the whole thin slab at its k-points, surface states and underside included, so they aren't the material's own. Those points omit Γ, so they can overstate even the slab's gap, and serve only to compare states. Where a molecule has no bound empty level, its LUMO is a state of its box. The dipole is the whole cell's, and is positive where its positive end is on top. Bader's charges are left out where their basins were doubtful, and on a slab with covalent bonds between like atoms, where their signs can mislead. Hirshfeld's are on another scale, and are usually several times smaller. ", "in_order": [{"state": "the surface before the step", "is": "a minimum", "lengths_Å": {"Si49–Si48": 2.34}, "stiff_vibrations_per_cm": [2152, 2153, 2160], "bonded_neighbours_Å": {"Si48": "Si36 2.34, Si49 2.34, Si56 2.35, Si33 2.37", "Si49": "H73 1.49, Si48 2.34, Si41 2.35, Si52 2.40"}, "hirshfeld_charges_e": {"Si48": -0.01, "Si49": 0.07}, "moments_muB": {"cell": 1.0}, "gap_eV": {"r²SCAN+rVV10": 0.0, "HSE06-D3(BJ)": 0.0}, "dipole_e_Å": 0.07}, {"state": "the arriving gas", "is": "a molecule of F₂", "lengths_Å": {"F81–F82": 1.4}, "bonded_neighbours_Å": {"F81": "F82 1.40", "F82": "F81 1.40"}, "hirshfeld_charges_e": {"F81": 0.0, "F82": 0.0}, "homo_lumo_gap_eV": {"r²SCAN+rVV10": 4.66, "HSE06-D3(BJ)": 7.13}}, {"state": "the path's start", "is": "no minimum, but the point from which DFT's free relaxation began, as the potential's search placed it", "energy_eV": -1.07, "lengths_Å": {"F81–F82": 1.95, "Si49–F81": 3.8, "Si48–F82": 5.13, "Si49–Si48": 2.36}}, {"state": "the path's end", "is": "a minimum", "energy_eV": -7.09, "lengths_Å": {"F81–F82": 3.82, "Si49–F81": 3.09, "Si48–F82": 1.65, "Si49–Si48": 2.36}, "stiff_vibrations_per_cm": [2133, 2144, 2163], "bonded_neighbours_Å": {"Si48": "F82 1.65, Si56 2.36, Si49 2.36, Si33 2.41", "Si49": "H73 1.50, Si41 2.36, Si48 2.36, Si52 2.38", "F81": "Si41 1.65", "F82": "Si48 1.65"}, "hirshfeld_charges_e": {"Si48": 0.14, "Si49": 0.05, "F81": -0.2, "F82": -0.19}, "moments_muB": {"cell": 1.0, "Si36": 0.52}, "gap_eV": {"r²SCAN+rVV10": 0.73, "HSE06-D3(BJ)": 1.06}, "dipole_e_Å": -0.25, "other_bonds_since_the_reactants": "Si41–F81 formed, and Si36–Si48 and As37–Si41 parted"}]}, "structures": {"about": "Positions in Å of the reacting groups and the atoms that hold them, with the vacuum along +z. The minima and saddles are r²SCAN+rVV10's. The slab is periodic in its plane, so two bonded atoms may be printed a cell apart.", "the path's start": "Si33 -0.01 5.44 12.52; Si36 2.69 2.72 12.28; Si41 4.10 6.73 13.80; Si48 1.42 4.01 13.77; Si49 3.15 4.96 15.06; Si52 4.87 3.26 15.00; Si56 0.49 2.23 15.01; H73 2.71 5.43 16.42; F81 1.25 6.45 18.00; F82 0.49 4.81 18.75", "the path's end": "Si33 0.02 5.43 12.48; Si36 2.76 2.69 12.22; Si41 3.80 7.10 14.41; Si48 1.08 4.36 14.36; Si49 3.28 4.88 15.06; Si52 4.97 3.22 14.89; Si56 0.47 2.16 14.97; H73 3.03 5.03 16.53; F81 2.97 7.91 15.59; F82 0.28 5.21 15.52"}, "notes_on_the_results": {"doubts": ["By the path's end, Si36–Si48 and As37–Si41 parted too. The search didn't ask for that, and the energies include it.", "In the surface before the step the slab has no gap over its k-points, as where a carrier spreads through it, so its total moment is only the one that was imposed. "]}, "run_times": ["r²SCAN+rVV10 relaxation in VASP, with the learned potential PET-MAD choosing the steps (80 atoms): 327 s on 16 vCPUs (AMD EPYC).", "r²SCAN+rVV10 single point in VASP, after a rough start in RPBE, 8 runs (80 to 82 atoms): 298 to 3,796 s each on 32 vCPUs (AMD EPYC, Intel Xeon).", "search for the step's paths with the learned potential PET-MAD and D3(BJ), 2 runs (82 atoms): 546 to 4,809 s each on 16 vCPUs (AMD EPYC).", "starts for a second search with the learned potential PET-MAD and D3(BJ), 2 runs (82 atoms): 123 to 194 s each on 8 vCPUs (AMD EPYC, Intel Xeon).", "searches for saddles and their ends with a learned potential, and not DFT, 2 runs (82 atoms): 86 to 106 s each on one shared H100.", "search for the lowest product with the learned potential PET-MAD and D3(BJ) (82 atoms): 189 s on 16 vCPUs (AMD EPYC).", "r²SCAN+rVV10 relaxation in VASP, with the learned potential PET-MAD choosing the steps, 5 runs (80 to 82 atoms): 308 to 1,203 s each on 32 vCPUs (AMD EPYC).", "r²SCAN+rVV10 relaxation of a molecule in VASP, with the learned potential PET-MAD choosing the steps (2 atoms): 123 s on 8 vCPUs (AMD EPYC).", "r²SCAN+rVV10 single point of a molecule in VASP, after a rough start in RPBE (2 atoms): 95 s on 8 vCPUs (AMD EPYC).", "rev-vdW-DF2 single point of a molecule in VASP, after a rough start in RPBE (2 atoms): 82 s on 8 vCPUs (AMD EPYC).", "RPBE single point of a molecule in VASP, after a rough start in RPBE (2 atoms): 48 s on 8 vCPUs (AMD EPYC).", "HSE06-D3(BJ) single point of a molecule in VASP, after a rough start in RPBE (2 atoms): 30 s on 8 vCPUs (AMD EPYC).", "rev-vdW-DF2 single point in VASP, after a rough start in RPBE, 5 runs (80 to 82 atoms): 283 to 741 s each on 16 vCPUs (AMD EPYC, Intel Xeon).", "RPBE single point in VASP, after a rough start in RPBE, 5 runs (80 to 82 atoms): 258 to 679 s each on 16 vCPUs (AMD EPYC, Intel Xeon).", "HSE06-D3(BJ) single point in VASP, after a rough start in RPBE, 5 runs (80 to 82 atoms): 718 to 1,376 s each on 32 vCPUs (AMD EPYC, Intel Xeon).", "r²SCAN+rVV10 force constants by finite differences in VASP, 4 runs (80 to 82 atoms): 4,533 to 12,016 s each on 32 vCPUs (AMD EPYC).", "r²SCAN+rVV10 force constants by finite differences in VASP (2 atoms): 323 s on 8 vCPUs (AMD EPYC).", "r²SCAN+rVV10 search for saddles and their ends in VASP, with the learned potential PET-MAD choosing the steps (82 atoms): 15,152 s on 32 vCPUs (AMD EPYC).", "search for open lines to the bond with the learned potential PET-MAD and D3(BJ) (82 atoms): 534 s on 16 vCPUs (AMD EPYC).", "search for an intact product with the learned potential PET-MAD and D3(BJ) (82 atoms): 328 s on 16 vCPUs (AMD EPYC)."]}